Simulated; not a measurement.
{"material": "amorphous Ga₀.₆Hf₀.₄O₁.₇ on Si", "family": "amorphous insulators on silicon, germanium and other cubic channels", "design": {"channel": "Si", "host": "Ga", "guest": "Hf", "share": 0.4, "nitrogen": 0}, "what": "band alignment of amorphous Ga₀.₆Hf₀.₄O₁.₇ and Si(001), as the mean of 10 stacks", "method": "A stack is periodic, with two abrupt interfaces on Si(001), and has no native oxide, interlayer, hydrogen or fixed charge. The insulator has just enough extra anions to take the electrons of the faces' cut bonds. The insulator was melted and quenched between the faces by the learned potential PET-MAD, with every mass set to 25 u, under restraints that keep the channel whole, its back bonds free of anions, the anions apart and the film unpolarised. Then r²SCAN relaxed it for up to about eight steps at one k-point, with the channel's inner planes held, and lined up the two sides by the potentials at their atoms. The insulator's edges are medians over 6 cells of the glass alone, which PET-MAD quenched and r²SCAN relaxed. They are from PBE0 with 1/ε∞ of exact exchange, in one snapshot of PET-MAD's zero-point and 300 K vibrations. The channel's edges are HSE06's at r²SCAN's lattice, with the valence edge raised as spin–orbit coupling raises r²SCAN's. The code is our DFT code, but for the channel's lattice and spin–orbit shift and the glass's ε∞, which are VASP's. The optical permittivity is from r²SCAN in VASP.", "check_against_measurements": {"summary": "This method failed its check, against internal photoemission from one group on 12 channels and photoemission from seven groups on silicon. Between channels, a change in the insulator's conduction edge over the channel's valence edge was 0.68 eV off (root mean square), where 0.5 was allowed and predicting no change gives 0.70. A change of insulator was 0.69 eV off for electrons, against 0.64, and 0.87 for holes, against 0.92. Without silica, both were about twice as far off as predicting no change. Against internal photoemission, the conduction edges of insulators other than silica lay 0.5 eV too low on silicon, on average, and 0.5 eV too high on germanium. Barriers for holes were 0.7 eV too high on average, and Al₂O₃'s and HfO₂'s on silicon 0.9 to 2.3 eV too high. Nine of the alloy channels weren't compared, SiGe among them. The channel's gap, which the barrier for electrons subtracts, is unchecked, as are the density, the permittivity and the bonds.", "properties": {}}, "caveats": ["The potential feels no long-range field, and it sets where the ions near the interface end up, and so the interface's dipole. Melting eight pairs again in r²SCAN moved their mean barriers by up to 0.7 eV, and the standard errors leave that out.", "A stack has a gap if r²SCAN gives it over 0.3 eV at its one k-point. The others are averaged in, and the mean is unsound if they are the majority.", "By our own rule, a cell is partly crystallised if its cations' strongest Bragg peak is over half a perfect crystal's. Glassy ones have 0.15 to 0.4 of it, and some lie between.", "The hybrid's gaps of these glasses can miss those of real films by about 2 eV either way. Silica's is 9.9 eV against a measured 8.9 (Afanas'ev and Stesmans, 2000)."], "percent_of_stacks_with_a_gap": 20.0, "channel_gap_ev": 1.117, "values": {"electron_barrier_ev": null, "hole_barrier_ev": null, "insulator_gap_ev": 5.329, "density_g_cm3": 6.637, "optical_permittivity": 3.591}, "standard_errors_of_sampling": {"electron_barrier_ev": 0.227, "hole_barrier_ev": 0.233, "insulator_gap_ev": 0.068, "density_g_cm3": 0.146, "optical_permittivity": 0.074}, "standard_deviation_between_stacks_ev": 0.715, "with_the_glass_edges_from": {"r2scan": {"electron_barrier_ev": null, "hole_barrier_ev": null}, "hse06": {"electron_barrier_ev": null, "hole_barrier_ev": null}, "dielectric_dependent_pbe0_at_rest": {"electron_barrier_ev": null, "hole_barrier_ev": null}}, "partly_crystallised_but_counted_with_the_rest": {"stacks": "0 of 10", "cells_of_the_glass": "0 of 6"}, "definitions": "The barrier for holes is the channel's valence edge less the insulator's, and that for electrons is the insulator's conduction edge less the channel's. By our own rule, the glass's valence edge passes over one filled level for every 20 anions, which in oxides usually puts it 0.2 to 0.7 eV under the highest, and with nitrogen can put it further. Its conduction edge passes over up to as many empty levels that are spread over fewer than ten atoms.", "notes_on_the_results": {"why_null": "Most of this design's stacks have no gap, so charge can cross their interfaces and pin the line-up. The mean barriers are left null, as are those of each stack with no gap."}, "run_times": ["r²SCAN and HSE06 on the channel's crystal in our DFT code (8 atoms): 26 s on 16 vCPUs (Intel Xeon).", "melt, quench and vibrations of the glass with PET-MAD, 6 runs (108 atoms): 5,828 to 6,264 s each on 4 vCPUs (AMD EPYC).", "r²SCAN relaxation of the glass in our DFT code, 6 runs (108 atoms): 236 to 1,474 s each on 16 vCPUs (AMD EPYC, Intel Xeon).", "levels of the glass in our DFT code, once with HSE06 and twice with dielectric-dependent PBE0, 6 runs (108 atoms): 441 to 980 s each on 16 vCPUs (AMD EPYC, Intel Xeon).", "melt and quench of the insulator on the channel with PET-MAD, 10 runs (231 atoms): 1,062 to 1,667 s each on 16 vCPUs (AMD EPYC).", "r²SCAN relaxation of the stack in our DFT code, 10 runs (231 atoms): 153 to 307 s each on 16 vCPUs (AMD EPYC, Intel Xeon)."]}